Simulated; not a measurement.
{"formula": "Mg3(BO3)F3", "space_group": "P6_3/m", "property": "Seebeck coefficient against doping and temperature", "of": {"carriers": "electrons"}, "method": {"name": "Boltzmann equation at a constant relaxation time, on r²SCAN's bands with spin–orbit coupling", "program": "The DFT code and BoltzTraP2 26.3.1", "known_error": "In our only tests with gaps over 1 eV in r²SCAN, on three oxides and TiCoSb, whose gaps reach 2.2 eV, it fell short of all 14 measured coefficients, typically by a third."}, "notes": ["BoltzTraP2 interpolated the bands from 80 k-points that symmetry leaves distinct, and misses further points near the edges by about 1 meV.", "Each mass is that of one parabolic band with as many electrons and the same conductivity or Seebeck coefficient.", "The values without an axis are for grains of all orientations side by side.", "While one sign of carrier conducts, the coefficient depends on how the relaxation time changes with energy, and not on its length. The second set of values has scattering in proportion to the density of states, which in doped crystals missed measurements by more, nearly always falling short, and sometimes had the wrong sign.", "The highest power factor is sought among the dopings of 10¹⁷ to 10²¹ per cm³ that give the coefficient the carriers' own sign, and leave the Fermi level within 0.5 eV of the gap.", "Doping only moves the Fermi level in the static crystal's bands, which is crude at 10²¹ per cm³. Phonon drag and polarons are left out, and whether the crystal can be so doped or so heated isn't calculated.", "The remaining notes are on the crystal's structure and ground state.", "The gap in r²SCAN is typically 20 to 30% too narrow, by our tests."], "caution": "Some of these results are doubtful; see the notes after them.", "values": {"net_doping_per_cm3": [1e+18, 1e+19, 1e+20, 1e+21], "seebeck_coefficient_microvolt_per_K": {"300 K": [-408, -217, -70, null], "600 K": [-498, -302, -127, null], "900 K": [-551, -354, -170, null]}, "seebeck_coefficient_with_scattering_by_density_of_states_microvolt_per_K": {"300 K": [-359, -174, -47, null], "600 K": [-450, -256, -91, null], "900 K": [-502, -306, -127, null]}, "seebeck_coefficient_by_axis_microvolt_per_K": {"a": {"300 K": [-408, -217, -70, null], "600 K": [-498, -302, -126, null], "900 K": [-550, -353, -168, null]}, "c": {"300 K": [-409, -218, -71, null], "600 K": [-499, -303, -128, null], "900 K": [-553, -356, -172, null]}}, "conductivity_over_relaxation_time_1e18_per_ohm_m_s": {"300 K": [0.055, 0.55, 5.3, null], "600 K": [0.054, 0.53, 5.2, null], "900 K": [0.052, 0.52, 5.1, null]}, "conductivity_over_relaxation_time_by_axis_1e18_per_ohm_m_s": {"a": {"300 K": [0.048, 0.48, 4.6, null], "600 K": [0.047, 0.47, 4.6, null], "900 K": [0.046, 0.46, 4.5, null]}, "c": {"300 K": [0.068, 0.68, 6.6, null], "600 K": [0.067, 0.67, 6.5, null], "900 K": [0.065, 0.65, 6.4, null]}}, "fermi_level_above_the_conduction_band_bottom_eV": {"300 K": [-0.06, 0.01, 0.15, null], "600 K": [-0.17, -0.04, 0.13, null], "900 K": [-0.3, -0.12, 0.1, null]}, "conductivity_mass_in_electron_masses": {"300 K": [0.52, 0.52, 0.53, null], "600 K": [0.53, 0.53, 0.54, null], "900 K": [0.54, 0.54, 0.55, null]}, "seebeck_mass_in_electron_masses": {"300 K": [0.52, 0.52, 0.52, null], "600 K": [0.52, 0.52, 0.52, null], "900 K": [0.52, 0.52, 0.53, null]}, "highest_power_factor_over_relaxation_time_1e10_W_per_m_K2_s": {"300 K": 3.0, "600 K": 8.4, "900 K": 15}, "doping_at_that_power_factor_per_cm3": {"300 K": 3e+19, "600 K": 9e+19, "900 K": 2e+20}, "seebeck_coefficient_at_that_power_factor_microvolt_per_K": {"300 K": -131, "600 K": -134, "900 K": -135}, "gap_of_these_bands_eV": 6.42}, "structure": {"cell": {"a": 8.806, "c": 3.088}, "sites": [["Mg", "6h", 0.367, 0.0299, 0.25], ["B", "2c", "1/3", "2/3", 0.25], ["O", "6h", 0.1545, 0.6042, 0.25], ["F", "6h", 0.3, 0.2101, 0.25]], "relaxed_in": "r²SCAN", "starting_structure": "a calculated one from the Materials Project"}, "ground_state": {"method": "r²SCAN", "program": "dft", "energy_above_hull_meV_per_atom": 0, "magnetic_order": "none"}, "notes_on_the_results": {"notes": ["The bands have a gap of 6.42 eV, against a gap of 6.42 eV without spin–orbit coupling.", "Within 0.3 eV of their bottom, the conduction bands have minima at Γ (one valley).", "A null Seebeck coefficient at one doping is where the Fermi level would lie over 0.5 eV beyond the gap, which wasn't calculated."]}, "run_times": {"this_property": ["r²SCAN+SOC single point with band energies, 3 runs (20 atoms, 72 k-points): from 8 s (bands at 12 k-points) to 17 s (bands at 73 k-points) on 16 vCPUs (AMD EPYC), summing to 36 s.", "BoltzTraP2, band interpolation and Boltzmann transport (20 atoms, 12 bands, 80 irreducible k-points): 6 s on 4 vCPUs (AMD EPYC).", "BoltzTraP2, band interpolation and search for valleys (20 atoms, 12 bands, 80 irreducible k-points): 3 s on 4 vCPUs (AMD EPYC).", "Together these used 10 vCPU-minutes."]}}